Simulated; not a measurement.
{"property": "core-level binding energies and their shifts (XPS)", "surface": "hydroxylated α-Al₂O₃(0001), with 15.3 bridging OH per nm²", "species": "What this step leaves on the surface.", "step": "First ligand exchange, on hydroxylated α-Al₂O₃(0001), with 15.3 bridging OH per nm²: HfBr₄ binds at O–H and loses Br as HBr", "equation": "O–H* + HfBr₄ → O–HfBr₃* + HBr", "notation": "A star marks what is bound to the surface.", "molecules": ["HfBr₄, hafnium tetrabromide", "HBr, hydrogen bromide"], "structure_from": "r²SCAN+rVV10 in our DFT code relaxed it, after a search with a learned potential. In that functional the step's energy is -1.93 eV, where a negative one is downhill. That doesn't show that the step occurs, and the product may have lower forms.", "series": ["Core levels after a step on several surfaces: HfBr₄ binds at X–H and loses Br as HBr, changing the surface", "Core levels after a step on hydroxylated α-Al₂O₃(0001), with 15.3 bridging OH per nm²: MBr₄ binds at O–H and loses Br as HBr, changing the central atom M", "Core levels after a step on hydroxylated α-Al₂O₃(0001), with 15.3 bridging OH per nm²: HfL₄ binds at O–H and loses L as HL, changing the ligand L"], "slab": "The slab was cut from the bulk crystal, with 4 Al–O₃–Al layers, of which the lowest is held. Each outer Al was replaced by three H. Its back is bare and relaxed. Here its cell has 49 Al, 84 O, 20 H, Hf and 3 Br in all, on 1.37 nm², which makes 0.73 of the added species per nm².", "definition": "A binding energy is the energy that takes one electron out of that atom's core shell, with the other electrons relaxed and the nuclei held, as in the main line of an X-ray photoelectron spectrum (XPS). It counts from the clean face's vacuum level, with the substrate's own lines held where they are on the clean face, as spectra are aligned in practice. A measured spectrum counts from the sample's Fermi level, and so lies several eV lower, so it's the distances between the lines here, the substrate's included, that compare with one. A shift is this line less the other, so that a positive one is a higher binding energy. Its initial-state part is the change in the depth of the shell's Kohn–Sham level without a hole, and its final-state part is the rest, which is negative where the hole is better screened. Satellites, multiplets and vibrations are left out.", "method": "Plane-wave PAW DFT in VASP 6.6.1, in r²SCAN, HSE06 and PBEsol, all on that one structure, with a cutoff of 450 eV, real-space projectors, Gaussian smearing of 0.05 eV, the Γ point, and the Coulomb kernel cut off across the vacuum. The PAW files are Al_GW, O, H, Hf_sv_GW and Br_GW. Each energy is the difference of two self-consistent total energies, with and without the hole (ΔSCF). The hole is spherical and has no spin, and the rest of the core is frozen. The runs have no spin. The electron leaves the slab. Our own classical correction turns the thin slab, with a hole in every cell, into a thick solid with one hole. It treats the hole as a charge in a layered dielectric (after Komsa and Pasquarello, Phys. Rev. Lett. 110, 095505, 2013), whose permittivity is the slab's own answer to a field in r²SCAN. With a hole the bands' fillings are held, with few or no empty bands, so VASP's warnings of too few bands and of their order are expected. The energy is minimised until a step gains under 3 meV, or for at most 16 steps (twice, if those still gain over 30), in PBEsol from the ground state's orbitals, and then in each other functional from the last one's. That aims at the state which grows out of the ground state, though where the hole pulls an empty level down, electrons can drift into it. Charges are Bader's, from critic2, and count the hole's own. They're only a rough guide to a shift, since a hole makes its atom's basin swell, and the border between two atoms of one element moves easily. So a species' gain of Bader electrons overstates what the hole draws from the slab, most of all where its atom is bonded to the surface. A bond here is a distance within about 0.4 Å of the sum of two covalent radii.", "scale": "The calculation gives only differences, so each functional is made to match one measured line of each element, which no shift depends on: Hf 4f7/2 at 14.2 eV from the Fermi level in hafnium (as given by the X-Ray Data Booklet), with HSE06 made to match r²SCAN on HfCl4 gas instead; Br 3d5/2 at 77.36 eV in HBr gas (as given by Beach, 1985); O 1s at 539.9 eV in H2O gas (as given by Ozaki et al., 2016); Al 2p3/2 at 72.7 eV from the Fermi level in aluminium (as given by Preobrajenski et al., 2021), with HSE06 made to match r²SCAN on AlCl3 gas instead. ", "known_errors": "Our lab check was on OH, water and small molecules on oxides, half of them on TiO₂. r²SCAN missed 14 measured shifts between two lines of one element in one sample by 0.30 eV on average, or 11% of their mean size (HSE06 by 0.31 eV and PBEsol by 0.29 eV), and by 1.1 at most, and had the right sign in 14 of the 14 of 0.2 eV or more. It missed 4 distances between lines of unlike elements by 0.34 eV on average, or 0.16% (HSE06 by 0.26 eV and PBEsol by 0.53 eV), and by 0.5 at most. That met our own marks. It had no case like this one, with such a species on this sort of substrate, so these values' errors may be larger. A transition metal's own line in a compound is less sure: r²SCAN missed 6 measured shifts of Ti, Cr, Fe and Co between gases by 0.45 eV on average, or 18% (HSE06 by 0.30 eV). The scale of Hf and Al is set in a metallic crystal, and carries over to other materials less well. On such scales r²SCAN's binding energies of gases were off from measurements by -0.1 to +0.1 eV for Sn, -1.2 to -0.3 eV for Ti, -1.1 to -0.3 eV for Cr, +0.3 to +0.4 eV for Fe and +0.2 to +0.9 eV for Co (at most 0.3%), and no other element was tested. A distance between such a line and another element's has that error too, and shifts between like compounds should be surer. On the molecules by which we chose the PAW files, r²SCAN's shifts differed on average from those of all-electron PySCF, whose whole core relaxes, by 0.04 eV for Hf (2%; 3 molecules; 0.25 eV in the final-state part alone), 0.08 eV for Br (3%; 4 molecules; 0.01 eV in the final-state part alone), 0.03 eV for O (2%; 8 molecules; 0.05 eV in the final-state part alone) and 0.15 eV for Al (6%; 6 molecules; 0.09 eV in the final-state part alone). In tests on a few insulators and semiconductors, a line moved by 0.03 eV on average and 0.16 at most with the holes twice as far apart, at the same coverage (21 holes, in PBEsol); by 0.03 eV on average and 0.10 at most with a thicker slab (9 holes, in PBEsol); by 0.01 eV on average and 0.08 at most with a finer k-mesh (15 holes, in PBEsol); by 0.03 eV on average and 0.13 at most with a cutoff of 600 eV and exact projectors (9 holes, in r²SCAN). Between our thin slabs of one compound, the distance of the substrate's own lines from each other varies by up to about 0.4 eV (0.7 in SrTiO₃). No shift of a surface species from a free molecule was checked against measurements, and such a one also has the error of the face's vacuum level. The lines are for this coverage, and include the field of the species in the other cells. In three PBEsol tests outside metals, a quarter of the coverage moved a line by 0.14 to 0.37 eV, or 14 to 27% of the species' change to the vacuum level. A line also depends on its structure: bonds 0.02 Å shorter moved one molecule's Hf 4f by 0.22 eV.", "substrate": {"about": "Its own lines are of a hole on one atom near the clean slab's middle, which is only 4 Å under its outermost atoms, moved by their initial-state shifts to the mean of that element's atoms there.", "binding_energy_eV": {"Al 2p3/2": {"r²SCAN": 77.52, "HSE06": 77.42, "PBEsol": 77.28}, "O 1s": {"r²SCAN": 534.24, "HSE06": 534.16, "PBEsol": 534.34}}, "standard_deviation_of_those_atoms'_levels_in_r²SCAN_eV": {"Al": 0.13, "O": 0.04}, "electronic_permittivity_in_the_slab's_middle_in_r²SCAN": 3.1, "change_of_the_vacuum_level_from_the_clean_face's_in_r²SCAN_eV": 1.63}, "lines": [{"line": "Hf 4f7/2", "atom": "Hf1", "which_is": "Hf in Br3Hf, bonded to 3 Br, and to 3 O of the surface", "atoms_like_it_with_itself": 1, "bond_lengths_ang": {"Br": [2.56, 2.58, 2.61], "surface O": [1.97, 2.19, 2.24]}, "height_over_the_clean_face's_outermost_heavy_atom_ang": 1.6, "binding_energy_eV": {"r²SCAN": 21.03, "HSE06": 21.03, "PBEsol": 20.62}, "shifts": [{"from": "free HfBr4's Hf bonded to 4 Br", "eV": {"r²SCAN": -2.85, "HSE06": -2.85, "PBEsol": -2.88}, "initial-state_part_in_r²SCAN_eV": -2.15, "final-state_part_in_r²SCAN_eV": -0.7}], "in_r²SCAN": {"bader_charge_without_and_with_the_hole_e": [2.46, 2.45], "species'_gain_of_bader_electrons_with_the_hole": 0.38, "correction_for_the_hole's_images_already_included_eV": 2.45}}, {"line": "Br 3d5/2", "atom": "Br2", "which_is": "Br in Br3Hf, bonded to Hf", "atoms_like_it_with_itself": 1, "bond_lengths_ang": {"Hf": [2.61]}, "hydrogen_bonds": ["accepted from O, 2.40 Å from the H"], "height_over_the_clean_face's_outermost_heavy_atom_ang": 2.8, "binding_energy_eV": {"r²SCAN": 72.69, "HSE06": 72.69, "PBEsol": 72.75}, "shifts": [{"from": "free HfBr4's Br bonded to Hf", "eV": {"r²SCAN": -3.48, "HSE06": -3.51, "PBEsol": -3.43}, "initial-state_part_in_r²SCAN_eV": -2.71, "final-state_part_in_r²SCAN_eV": -0.77}], "in_r²SCAN": {"bader_charge_without_and_with_the_hole_e": [-0.67, 0.08], "species'_gain_of_bader_electrons_with_the_hole": 0.18, "correction_for_the_hole's_images_already_included_eV": 2.52}}, {"line": "Br 3d5/2", "atom": "Br3", "which_is": "Br in Br3Hf, bonded to Hf", "atoms_like_it_with_itself": 2, "bond_lengths_ang": {"Hf": [2.56]}, "hydrogen_bonds": ["accepted from O, 2.45 Å from the H"], "height_over_the_clean_face's_outermost_heavy_atom_ang": 2.9, "binding_energy_eV": {"r²SCAN": 73.06, "HSE06": 73.06, "PBEsol": 73.1}, "shifts": [{"from": "free HfBr4's Br bonded to Hf", "eV": {"r²SCAN": -3.12, "HSE06": -3.14, "PBEsol": -3.08}, "initial-state_part_in_r²SCAN_eV": -2.34, "final-state_part_in_r²SCAN_eV": -0.78}], "in_r²SCAN": {"bader_charge_without_and_with_the_hole_e": [-0.64, 0.09], "species'_gain_of_bader_electrons_with_the_hole": 0.18, "range_of_the_like_atoms'_initial-state_shifts_from_this_one_eV": [0.0, 0.14], "correction_for_the_hole's_images_already_included_eV": 2.52}}, {"line": "O 1s", "atom": "O4", "which_is": "surface O bonded to H and 2 Al, and to Hf of the species", "atoms_like_it_with_itself": 1, "bond_lengths_ang": {"H": [0.98], "Al": [1.86, 2.09], "species Hf": [2.24]}, "hydrogen_bonds": ["donated to O, 2.00 Å from the H", "donated to O, 2.13 Å from the H"], "height_over_the_clean_face's_outermost_heavy_atom_ang": 0.1, "binding_energy_eV": {"r²SCAN": 536.0, "HSE06": 535.94, "PBEsol": 535.96}, "shifts": [{"from": "the substrate's own line", "eV": {"r²SCAN": 1.76, "HSE06": 1.79, "PBEsol": 1.62}, "initial-state_part_in_r²SCAN_eV": 1.41, "final-state_part_in_r²SCAN_eV": 0.35}], "in_r²SCAN": {"bader_charge_without_and_with_the_hole_e": [-1.49, -0.93], "correction_for_the_hole's_images_already_included_eV": 2.27}}, {"line": "O 1s", "atom": "O5", "which_is": "surface O bonded to H and 2 Al, and to Hf of the species", "atoms_like_it_with_itself": 1, "bond_lengths_ang": {"H": [0.99], "Al": [1.9, 2.04], "species Hf": [2.19]}, "hydrogen_bonds": ["donated to O, 2.06 Å from the H", "donated to O, 2.06 Å from the H"], "height_over_the_clean_face's_outermost_heavy_atom_ang": 0.0, "binding_energy_eV": {"r²SCAN": 536.31, "HSE06": 536.25, "PBEsol": 536.26}, "shifts": [{"from": "the substrate's own line", "eV": {"r²SCAN": 2.07, "HSE06": 2.1, "PBEsol": 1.92}, "initial-state_part_in_r²SCAN_eV": 1.76, "final-state_part_in_r²SCAN_eV": 0.31}], "in_r²SCAN": {"bader_charge_without_and_with_the_hole_e": [-1.5, -0.95], "correction_for_the_hole's_images_already_included_eV": 2.28}}, {"line": "O 1s", "atom": "O6", "which_is": "surface O bonded to 2 Al, and to Hf of the species", "atoms_like_it_with_itself": 1, "bond_lengths_ang": {"Al": [1.83, 1.95], "species Hf": [1.97]}, "hydrogen_bonds": ["accepted from O, 2.25 Å from the H"], "height_over_the_clean_face's_outermost_heavy_atom_ang": 0.0, "binding_energy_eV": {"r²SCAN": 534.15, "HSE06": 534.09, "PBEsol": 534.26}, "shifts": [{"from": "the substrate's own line", "eV": {"r²SCAN": -0.09, "HSE06": -0.07, "PBEsol": -0.08}, "initial-state_part_in_r²SCAN_eV": 0.21, "final-state_part_in_r²SCAN_eV": -0.3}], "in_r²SCAN": {"bader_charge_without_and_with_the_hole_e": [-1.45, -0.86], "correction_for_the_hole's_images_already_included_eV": 2.31}}], "agreement_of_the_functionals": {"shifts_whose_sign_they_agree_on": 5, "shifts_whose_sign_they_disagree_on": 0, "other_shifts_within_0.1_eV_of_zero_in_one_or_more": 1, "their_mean_span": "0.09 eV, or 4% of the shifts' mean size"}, "clean_face's_top_atoms'_binding_energies_in_r²SCAN_eV": ["O bonded to H and 2 Al, 0.0 Å deep: 535.89", "O bonded to 4 Al, 2.2 Å deep: 534.48"], "structure": {"about": "In Å, with z along the outward normal. The atoms with lines are numbered, and the rest of the species and the slab's nearest atoms follow.", "cell_ang": [[12.576, 0.0, 0.0], [-6.288, 10.891, 0.0], [0.0, 0.0, 20.0]], "atoms": ["Hf1 0.00 0.00 0.00", "Br2 1.96 1.18 1.28", "Br3 0.13 -2.15 1.37", "O4 -0.09 1.64 -1.52", "O5 1.51 -0.36 -1.55", "O6 -0.98 -0.70 -1.56", "Br -1.90 1.11 1.34", "H -0.99 2.04 -1.54", "H 2.30 0.23 -1.53", "Al -2.54 -0.39 -2.47", "Al 1.05 2.77 -2.47", "Al 1.92 -1.95 -2.50", "Al 0.11 0.14 -2.95", "H -1.30 -2.93 -1.52", "H -3.01 1.16 -0.71", "H 2.69 2.30 -0.72", "H 0.92 -3.18 -0.71", "O -1.45 0.59 -3.76", "O 0.55 -1.46 -3.74", "O 1.30 1.28 -3.74", "H -3.26 -1.79 -0.73", "O -0.35 3.20 -3.72", "O -2.93 1.17 -1.67", "O 3.04 -0.97 -3.72", "O 2.57 2.26 -1.68", "O 0.63 4.28 -1.59", "O -2.26 -1.82 -3.73", "O 0.77 -3.03 -1.65", "O -3.65 -1.50 -1.56", "O 3.44 -2.37 -1.62", "O -1.90 3.82 -1.62"]}, "run_times": ["the ground state of a slab in VASP, in PBEsol and then r²SCAN and then HSE06, with its answer to a field (157 atoms): 2,244 s on 16 vCPUs (AMD EPYC).", "a core hole of a slab in VASP, in PBEsol and then r²SCAN and then HSE06, 6 runs (157 atoms): 1,031 to 2,026 s each on 16 vCPUs (AMD EPYC, Intel Xeon)."]}